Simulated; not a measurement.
{"material": "amorphous Si₀.₆Zr₀.₄O₂ on InAlAs₂", "family": "amorphous insulators on silicon, germanium and other cubic channels", "design": {"channel": "InAlAs2", "host": "Si", "guest": "Zr", "share": 0.4, "nitrogen": 0}, "what": "one periodic stack of amorphous Si₀.₆Zr₀.₄O₂ and InAlAs₂(001), with two interfaces", "formula": "Al24In24Zr20As40O112Si30", "method": "A stack is periodic, with two abrupt interfaces on InAlAs₂(001), and has no native oxide, interlayer, hydrogen or fixed charge. Both of the channel's faces end in Al and In. The insulator has just enough extra anions to take the electrons of the faces' cut bonds. The channel is an unstrained, ordered cell of eight atoms, and not a random alloy. The insulator was melted and quenched between the faces by the learned potential PET-MAD, with every mass set to 25 u, under restraints that keep the channel whole, its back bonds free of anions, the anions apart and the film unpolarised. Then r²SCAN relaxed it for up to about eight steps at one k-point, with the channel's inner planes held, and lined up the two sides by the potentials at their atoms. The insulator's edges are medians over 6 cells of the glass alone, which PET-MAD quenched and r²SCAN relaxed. They are from PBE0 with 1/ε∞ of exact exchange, in one snapshot of PET-MAD's zero-point and 300 K vibrations. The channel's edges are HSE06's at r²SCAN's lattice, with the valence edge raised as spin–orbit coupling raises r²SCAN's. The code is our DFT code, but for the channel's lattice and spin–orbit shift and the glass's ε∞, which are VASP's.", "check_against_measurements": {"summary": "This method failed its check, against internal photoemission from one group on 12 channels and photoemission from seven groups on silicon. Between channels, a change in the insulator's conduction edge over the channel's valence edge was 0.68 eV off (root mean square), where 0.5 was allowed and predicting no change gives 0.70. A change of insulator was 0.69 eV off for electrons, against 0.64, and 0.87 for holes, against 0.92. Without silica, both were about twice as far off as predicting no change. Against internal photoemission, the conduction edges of insulators other than silica lay 0.5 eV too low on silicon, on average, and 0.5 eV too high on germanium. Barriers for holes were 0.7 eV too high on average, and Al₂O₃'s and HfO₂'s on silicon 0.9 to 2.3 eV too high. Nine of the alloy channels weren't compared, SiGe among them. The channel's gap, which the barrier for electrons subtracts, is unchecked, as are the density, the permittivity and the bonds.", "properties": {}}, "caveats": ["The potential feels no long-range field, and it sets where the ions near the interface end up, and so the interface's dipole. Melting eight pairs again in r²SCAN moved their mean barriers by up to 0.7 eV, and the standard errors leave that out.", "A stack has a gap if r²SCAN gives it over 0.3 eV at its one k-point. The others are averaged in, and the mean is unsound if they are the majority.", "By our own rule, a cell is partly crystallised if its cations' strongest Bragg peak is over half a perfect crystal's. Glassy ones have 0.15 to 0.4 of it, and some lie between.", "The hybrid's gaps of these glasses can miss those of real films by about 2 eV either way. Silica's is 9.9 eV against a measured 8.9 (Afanas'ev and Stesmans, 2000)."], "this_stack": {"electron_barrier_ev": 1.944, "hole_barrier_ev": 4.447, "r2scan_gap_at_one_k_point_ev": 1.579}, "mean_of_all_stacks": {"electron_barrier_ev": 2.456, "hole_barrier_ev": 3.929, "percent_with_a_gap": 100.0}, "partly_crystallised": false, "strongest_bragg_peak_of_the_cations": 0.232, "mean_atom_of_the_channel_faces": {"bonds_to_insulator_anions": 2.0, "bonds_to_insulator_cations": 0.0, "bonds_along_the_face": 0.0, "share_with_under_four_bonds": 0.125}, "largest_force_left_ev_angstrom": 0.104, "quench_ps": 13.8, "structure_from_learned_potential": {"lattice_angstrom": [[11.771, 0.0, 0.0], [0.0, 11.771, 0.0], [0.0, 0.0, 33.17]], "sites_fractional": [["Al", 0.0326, 0.0458, 0.4484], ["In", 0.2395, 0.2463, 0.443], ["Al", 0.9918, 0.4927, 0.4518], ["In", 0.2807, 0.7781, 0.437], ["Al", 0.4838, 0.0291, 0.4505], ["In", 0.7276, 0.2353, 0.4369], ["Al", 0.5311, 0.5295, 0.4493], ["In", 0.7224, 0.7285, 0.4287], ["As", 0.1117, 0.3847, 0.4019], ["As", 0.3881, 0.1409, 0.3981], ["As", 0.1108, 0.8827, 0.4026], ["As", 0.3979, 0.6263, 0.3998], ["As", 0.6093, 0.385, 0.3991], ["As", 0.8935, 0.1324, 0.3997], ["As", 0.6067, 0.8912, 0.3988], ["As", 0.9012, 0.6293, 0.4013], ["Al", 0.0037, 0.2568, 0.3554], ["In", 0.2515, 0.0041, 0.3571], ["Al", 0.0062, 0.7563, 0.3557], ["In", 0.2531, 0.5036, 0.3569], ["Al", 0.5035, 0.2571, 0.3541], ["In", 0.7555, 0.002, 0.356], ["Al", 0.5052, 0.7559, 0.3545], ["In", 0.7573, 0.503, 0.3567], ["As", 0.1142, 0.125, 0.3105], ["As", 0.3858, 0.375, 0.3105], ["As", 0.1142, 0.625, 0.3105], ["As", 0.3858, 0.875, 0.3105], ["As", 0.6142, 0.125, 0.3105], ["As", 0.8858, 0.375, 0.3105], ["As", 0.6142, 0.625, 0.3105], ["As", 0.8858, 0.875, 0.3105], ["Al", 0.0, 0.0, 0.2661], ["In", 0.25, 0.25, 0.2661], ["Al", 0.0, 0.5, 0.2661], ["In", 0.25, 0.75, 0.2661], ["Al", 0.5, 0.0, 0.2661], ["In", 0.75, 0.25, 0.2661], ["Al", 0.5, 0.5, 0.2661], ["In", 0.75, 0.75, 0.2661], ["As", 0.1142, 0.375, 0.2218], ["As", 0.3858, 0.125, 0.2218], ["As", 0.1142, 0.875, 0.2218], ["As", 0.3858, 0.625, 0.2218], ["As", 0.6142, 0.375, 0.2218], ["As", 0.8858, 0.125, 0.2218], ["As", 0.6142, 0.875, 0.2218], ["As", 0.8858, 0.625, 0.2218], ["Al", 0.0, 0.25, 0.1774], ["In", 0.25, 0.0, 0.1774], ["Al", 0.0, 0.75, 0.1774], ["In", 0.25, 0.5, 0.1774], ["Al", 0.5, 0.25, 0.1774], ["In", 0.75, 0.0, 0.1774], ["Al", 0.5, 0.75, 0.1774], ["In", 0.75, 0.5, 0.1774], ["As", 0.1142, 0.125, 0.1331], ["As", 0.3858, 0.375, 0.1331], ["As", 0.1142, 0.625, 0.1331], ["As", 0.3858, 0.875, 0.1331], ["As", 0.6142, 0.125, 0.1331], ["As", 0.8858, 0.375, 0.1331], ["As", 0.6142, 0.625, 0.1331], ["As", 0.8858, 0.875, 0.1331], ["Al", 0.0052, 0.9937, 0.0899], ["In", 0.2525, 0.2499, 0.0896], ["Al", 0.9953, 0.5087, 0.0906], ["In", 0.2514, 0.7525, 0.0886], ["Al", 0.5085, 0.9961, 0.0877], ["In", 0.7478, 0.2469, 0.088], ["Al", 0.4979, 0.4985, 0.089], ["In", 0.7552, 0.7492, 0.0883], ["As", 0.1264, 0.3974, 0.0519], ["As", 0.3884, 0.1228, 0.046], ["As", 0.1072, 0.865, 0.0435], ["As", 0.4001, 0.6356, 0.0446], ["As", 0.5998, 0.3644, 0.0443], ["As", 0.898, 0.1254, 0.0484], ["As", 0.6365, 0.8838, 0.0432], ["As", 0.8988, 0.6364, 0.0435], ["Al", 0.005, 0.2738, 0.0134], ["In", 0.2368, 0.0075, 0.0074], ["Al", 0.0128, 0.7545, 0.9816], ["In", 0.2354, 0.5418, 0.0057], ["Al", 0.4635, 0.262, 0.9969], ["In", 0.777, 0.0163, 0.9957], ["Al", 0.5453, 0.7358, 0.0021], ["In", 0.7419, 0.5055, 0.0154], ["O", 0.4594, 0.0397, 0.6727], ["O", 0.9348, 0.5426, 0.8358], ["O", 0.0443, 0.0087, 0.5648], ["O", 0.591, 0.2184, 0.6569], ["O", 0.0814, 0.5594, 0.4885], ["O", 0.5389, 0.6569, 0.8245], ["O", 0.0948, 0.4606, 0.7844], ["O", 0.9804, 0.665, 0.5605], ["O", 0.5551, 0.8673, 0.8092], ["O", 0.8424, 0.4759, 0.5547], ["O", 0.2205, 0.6624, 0.5872], ["Si", 0.8751, 0.3954, 0.947], ["Si", 0.1727, 0.5467, 0.7577], ["O", 0.3008, 0.4858, 0.7489], ["O", 0.6116, 0.1071, 0.4606], ["Si", 0.5519, 0.8546, 0.926], ["Zr", 0.4056, 0.8761, 0.6789], ["Si", 0.3264, 0.5693, 0.5929], ["Si", 0.4846, 0.7801, 0.8371], ["Si", 0.241, 0.209, 0.6202], ["Zr", 0.9649, 0.5781, 0.6802], ["O", 0.4953, 0.8448, 0.6251], ["Si", 0.159, 0.9811, 0.5902], ["Zr", 0.9993, 0.9682, 0.906], ["O", 0.0552, 0.8376, 0.5122], ["Zr", 0.6987, 0.5927, 0.6264], ["O", 0.4862, 0.8206, 0.5464], ["Si", 0.5735, 0.1154, 0.9412], ["O", 0.2693, 0.7596, 0.5023], ["Si", 0.0283, 0.4425, 0.8264], ["Si", 0.5098, 0.7574, 0.5885], ["O", 0.7359, 0.8216, 0.707], ["O", 0.6814, 0.0452, 0.7005], ["O", 0.7869, 0.6036, 0.689], ["O", 0.009, 0.8858, 0.9566], ["O", 0.0537, 0.1286, 0.9082], ["O", 0.7164, 0.0294, 0.7869], ["Si", 0.2375, 0.0267, 0.7452], ["O", 0.471, 0.2021, 0.9494], ["O", 0.7557, 0.6169, 0.8779], ["Zr", 0.7281, 0.8935, 0.5768], ["O", 0.9528, 0.9593, 0.6973], ["O", 0.028, 0.0793, 0.8189], ["O", 0.8904, 0.9219, 0.8631], ["O", 0.1251, 0.4348, 0.8618], ["O", 0.326, 0.1322, 0.7455], ["O", 0.0768, 0.6703, 0.6499], ["Zr", 0.8855, 0.9924, 0.8106], ["O", 0.8776, 0.568, 0.6223], ["O", 0.4614, 0.4694, 0.4895], ["O", 0.5437, 0.1756, 0.732], ["O", 0.3965, 0.9049, 0.4567], ["O", 0.0253, 0.3079, 0.5103], ["Si", 0.7952, 0.1599, 0.9083], ["O", 0.4807, 0.306, 0.545], ["O", 0.1326, 0.5261, 0.7106], ["O", 0.4192, 0.3044, 0.7804], ["O", 0.8238, 0.2664, 0.6331], ["O", 0.5979, 0.6647, 0.6694], ["Si", 0.9893, 0.0831, 0.7164], ["O", 0.7824, 0.3968, 0.8613], ["O", 0.8954, 0.1018, 0.7524], ["O", 0.6398, 0.1168, 0.984], ["O", 0.378, 0.3815, 0.8987], ["O", 0.1843, 0.2511, 0.5787], ["O", 0.6535, 0.6449, 0.9855], ["O", 0.2908, 0.7551, 0.6568], ["O", 0.4779, 0.7998, 0.9622], ["O", 0.2246, 0.9858, 0.7931], ["Si", 0.9422, 0.5443, 0.5783], ["O", 0.1267, 0.6597, 0.9726], ["Zr", 0.5323, 0.3037, 0.6096], ["Si", 0.1495, 0.161, 0.9407], ["O", 0.6428, 0.6803, 0.7516], ["Zr", 0.0858, 0.5835, 0.9178], ["Si", 0.1794, 0.741, 0.6298], ["O", 0.7897, 0.2822, 0.7107], ["O", 0.1326, 0.8612, 0.6134], ["O", 0.7954, 0.8266, 0.6296], ["O", 0.2851, 0.3324, 0.5007], ["O", 0.9711, 0.1814, 0.6831], ["O", 0.9601, 0.3235, 0.8229], ["Si", 0.9782, 0.9434, 0.5278], ["O", 0.2258, 0.4902, 0.9429], ["O", 0.0576, 0.4678, 0.5799], ["O", 0.3213, 0.4757, 0.5553], ["O", 0.1159, 0.0819, 0.7333], ["O", 0.874, 0.4151, 0.4655], ["Si", 0.7974, 0.5271, 0.8453], ["O", 0.3138, 0.5001, 0.6349], ["O", 0.3486, 0.7822, 0.8308], ["O", 0.7717, 0.4867, 0.9511], ["Si", 0.8315, 0.2892, 0.8357], ["O", 0.861, 0.889, 0.5455], ["O", 0.3868, 0.3209, 0.7037], ["Zr", 0.1448, 0.3678, 0.5412], ["Si", 0.3963, 0.3932, 0.5209], ["O", 0.6857, 0.8183, 0.9321], ["O", 0.7242, 0.5418, 0.8042], ["O", 0.9505, 0.4098, 0.6787], ["Si", 0.6053, 0.5942, 0.7887], ["O", 0.9594, 0.6848, 0.7336], ["Si", 0.3979, 0.4414, 0.782], ["Zr", 0.643, 0.8881, 0.76], ["O", 0.2297, 0.0528, 0.9488], ["O", 0.5339, 0.9904, 0.9268], ["O", 0.7784, 0.0467, 0.6159], ["O", 0.9474, 0.0183, 0.4894], ["O", 0.6098, 0.4557, 0.6185], ["Si", 0.6886, 0.691, 0.7042], ["O", 0.842, 0.2741, 0.9286], ["O", 0.1468, 0.9432, 0.8624], ["O", 0.7104, 0.2666, 0.4997], ["Zr", 0.2596, 0.4172, 0.6826], ["O", 0.4443, 0.6363, 0.5919], ["Si", 0.4151, 0.2316, 0.739], ["Zr", 0.3666, 0.905, 0.5181], ["Zr", 0.1833, 0.7842, 0.8267], ["Zr", 0.7321, 0.1755, 0.751], ["O", 0.3376, 0.4558, 0.8245], ["Si", 0.8855, 0.2896, 0.6758], ["O", 0.8444, 0.0499, 0.9327], ["O", 0.2767, 0.928, 0.7162], ["O", 0.8351, 0.1672, 0.8602], ["O", 0.3759, 0.2385, 0.6187], ["O", 0.2173, 0.2737, 0.923], ["O", 0.9057, 0.3678, 0.9939], ["O", 0.5098, 0.8019, 0.8838], ["O", 0.6455, 0.0125, 0.5475], ["Zr", 0.5898, 0.1513, 0.521], ["O", 0.518, 0.5001, 0.7715], ["O", 0.8239, 0.8388, 0.7779], ["Zr", 0.8576, 0.3377, 0.5196], ["O", 0.1565, 0.1077, 0.4615], ["O", 0.8658, 0.2006, 0.5597], ["O", 0.0305, 0.8466, 0.7914], ["O", 0.1279, 0.6918, 0.8729], ["O", 0.1994, 0.0758, 0.6238], ["Zr", 0.1167, 0.6901, 0.5249], ["Si", 0.1585, 0.0531, 0.8306], ["O", 0.6563, 0.2154, 0.5812], ["Si", 0.3046, 0.3752, 0.9394], ["O", 0.6469, 0.7206, 0.5853], ["O", 0.1813, 0.6655, 0.7805], ["O", 0.2265, 0.17, 0.8418], ["O", 0.9302, 0.6806, 0.9424], ["O", 0.9794, 0.4541, 0.9238], ["Si", 0.9416, 0.7855, 0.7629], ["Si", 0.7859, 0.1798, 0.5972], ["O", 0.1901, 0.2863, 0.6577], ["O", 0.358, 0.3642, 0.984], ["O", 0.6334, 0.6223, 0.463], ["O", 0.4438, 0.0631, 0.5043], ["Si", 0.5643, 0.1141, 0.6855], ["O", 0.0973, 0.1975, 0.9838], ["O", 0.2634, 0.9605, 0.56], ["Zr", 0.8053, 0.9454, 0.6679], ["Zr", 0.2651, 0.332, 0.8573], ["Zr", 0.7618, 0.6652, 0.9345], ["O", 0.7489, 0.272, 0.798], ["O", 0.6588, 0.1616, 0.906], ["O", 0.5128, 0.8609, 0.7239]]}, "structure_after_r2scan": {"lattice_angstrom": [[11.771, 0.0, 0.0], [0.0, 11.771, 0.0], [0.0, 0.0, 33.17]], "sites_fractional": [["Al", 0.0242, 0.0349, 0.446], ["In", 0.2308, 0.2329, 0.4396], ["Al", 0.9824, 0.4795, 0.4499], ["In", 0.2695, 0.7666, 0.4345], ["Al", 0.4774, 0.015, 0.4468], ["In", 0.7196, 0.2288, 0.434], ["Al", 0.5231, 0.5224, 0.448], ["In", 0.719, 0.7217, 0.4306], ["As", 0.1066, 0.3773, 0.4007], ["As", 0.3837, 0.1342, 0.3965], ["As", 0.1051, 0.8765, 0.4008], ["As", 0.3926, 0.62, 0.3985], ["As", 0.6038, 0.3812, 0.3979], ["As", 0.888, 0.129, 0.3988], ["As", 0.6051, 0.8827, 0.399], ["As", 0.8967, 0.6257, 0.4018], ["Al", 0.9991, 0.2525, 0.3545], ["In", 0.2471, 0.9986, 0.3562], ["Al", 0.0008, 0.751, 0.3549], ["In", 0.2483, 0.4978, 0.3563], ["Al", 0.4995, 0.2535, 0.3533], ["In", 0.7514, 0.9974, 0.3559], ["Al", 0.5009, 0.7512, 0.3543], ["In", 0.7539, 0.5001, 0.3566], ["As", 0.1142, 0.125, 0.3105], ["As", 0.3858, 0.375, 0.3105], ["As", 0.1142, 0.625, 0.3105], ["As", 0.3858, 0.875, 0.3105], ["As", 0.6142, 0.125, 0.3105], ["As", 0.8858, 0.375, 0.3105], ["As", 0.6142, 0.625, 0.3105], ["As", 0.8858, 0.875, 0.3105], ["Al", 0.0, 0.0, 0.2661], ["In", 0.25, 0.25, 0.2661], ["Al", 0.0, 0.5, 0.2661], ["In", 0.25, 0.75, 0.2661], ["Al", 0.5, 0.0, 0.2661], ["In", 0.75, 0.25, 0.2661], ["Al", 0.5, 0.5, 0.2661], ["In", 0.75, 0.75, 0.2661], ["As", 0.1142, 0.375, 0.2218], ["As", 0.3858, 0.125, 0.2218], ["As", 0.1142, 0.875, 0.2218], ["As", 0.3858, 0.625, 0.2218], ["As", 0.6142, 0.375, 0.2218], ["As", 0.8858, 0.125, 0.2218], ["As", 0.6142, 0.875, 0.2218], ["As", 0.8858, 0.625, 0.2218], ["Al", 0.0, 0.25, 0.1774], ["In", 0.25, 0.0, 0.1774], ["Al", 0.0, 0.75, 0.1774], ["In", 0.25, 0.5, 0.1774], ["Al", 0.5, 0.25, 0.1774], ["In", 0.75, 0.0, 0.1774], ["Al", 0.5, 0.75, 0.1774], ["In", 0.75, 0.5, 0.1774], ["As", 0.1142, 0.125, 0.1331], ["As", 0.3858, 0.375, 0.1331], ["As", 0.1142, 0.625, 0.1331], ["As", 0.3858, 0.875, 0.1331], ["As", 0.6142, 0.125, 0.1331], ["As", 0.8858, 0.375, 0.1331], ["As", 0.6142, 0.625, 0.1331], ["As", 0.8858, 0.875, 0.1331], ["Al", 0.0042, 0.9935, 0.0894], ["In", 0.2529, 0.2484, 0.0899], ["Al", 0.9969, 0.5064, 0.0897], ["In", 0.2504, 0.7515, 0.0884], ["Al", 0.5065, 0.9963, 0.0878], ["In", 0.7452, 0.2488, 0.0882], ["Al", 0.4978, 0.4962, 0.0882], ["In", 0.7549, 0.7484, 0.0885], ["As", 0.1224, 0.3887, 0.0499], ["As", 0.3842, 0.1194, 0.0447], ["As", 0.1013, 0.859, 0.0424], ["As", 0.3934, 0.6289, 0.0431], ["As", 0.5931, 0.3576, 0.0419], ["As", 0.8914, 0.1229, 0.0475], ["As", 0.6279, 0.8753, 0.0422], ["As", 0.8938, 0.6317, 0.0418], ["Al", 0.001, 0.2653, 0.0111], ["In", 0.2348, 0.9986, 0.0069], ["Al", 0.0016, 0.7415, 0.9819], ["In", 0.23, 0.5315, 0.0036], ["Al", 0.455, 0.2525, 0.9937], ["In", 0.7655, 0.0092, 0.9975], ["Al", 0.538, 0.7258, 0.0005], ["In", 0.7374, 0.4983, 0.0135], ["O", 0.4413, 0.0206, 0.6669], ["O", 0.9192, 0.5199, 0.8276], ["O", 0.0292, 0.987, 0.5611], ["O", 0.5699, 0.2043, 0.6534], ["O", 0.0735, 0.5374, 0.4884], ["O", 0.524, 0.6388, 0.8222], ["O", 0.0783, 0.435, 0.7781], ["O", 0.9708, 0.65, 0.5582], ["O", 0.5263, 0.8484, 0.8058], ["O", 0.8278, 0.4658, 0.5514], ["O", 0.2044, 0.6424, 0.5852], ["Si", 0.8644, 0.3831, 0.9439], ["Si", 0.1569, 0.5249, 0.7538], ["O", 0.2856, 0.4645, 0.7451], ["O", 0.6018, 0.0992, 0.4571], ["Si", 0.5383, 0.8394, 0.9226], ["Zr", 0.3918, 0.8561, 0.6749], ["Si", 0.3119, 0.5516, 0.5899], ["Si", 0.4634, 0.7591, 0.8352], ["Si", 0.2233, 0.1931, 0.6148], ["Zr", 0.9498, 0.5589, 0.6775], ["O", 0.4811, 0.8253, 0.6212], ["Si", 0.1452, 0.9638, 0.5862], ["Zr", 0.98, 0.9527, 0.9052], ["O", 0.0411, 0.8174, 0.5071], ["Zr", 0.6857, 0.5766, 0.6223], ["O", 0.4785, 0.8093, 0.5426], ["Si", 0.5619, 0.1012, 0.9385], ["O", 0.2587, 0.7462, 0.5], ["Si", 0.0115, 0.4171, 0.8202], ["Si", 0.4963, 0.7402, 0.584], ["O", 0.7238, 0.8006, 0.7052], ["O", 0.6649, 0.0295, 0.6929], ["O", 0.7715, 0.5847, 0.6855], ["O", 0.9961, 0.8705, 0.9549], ["O", 0.046, 0.1082, 0.9065], ["O", 0.7033, 0.9992, 0.7818], ["Si", 0.221, 0.0014, 0.7423], ["O", 0.4593, 0.1879, 0.9466], ["O", 0.7505, 0.5975, 0.8743], ["Zr", 0.7128, 0.8759, 0.571], ["O", 0.9418, 0.9465, 0.6843], ["O", 0.0101, 0.0548, 0.8135], ["O", 0.8734, 0.9027, 0.8605], ["O", 0.1063, 0.4039, 0.8555], ["O", 0.3079, 0.1084, 0.7433], ["O", 0.0599, 0.6563, 0.6477], ["Zr", 0.8709, 0.962, 0.8072], ["O", 0.8654, 0.5529, 0.6194], ["O", 0.4488, 0.4592, 0.4868], ["O", 0.5251, 0.1509, 0.7275], ["O", 0.3861, 0.8931, 0.4534], ["O", 0.0102, 0.2921, 0.5059], ["Si", 0.7823, 0.1466, 0.9065], ["O", 0.4673, 0.2931, 0.5413], ["O", 0.1189, 0.5075, 0.7061], ["O", 0.4061, 0.2825, 0.7757], ["O", 0.8069, 0.2422, 0.6312], ["O", 0.5837, 0.6476, 0.6655], ["Si", 0.9752, 0.0602, 0.7099], ["O", 0.7663, 0.3761, 0.8557], ["O", 0.8767, 0.0669, 0.7452], ["O", 0.6306, 0.1059, 0.9807], ["O", 0.3596, 0.3685, 0.895], ["O", 0.168, 0.2325, 0.5729], ["O", 0.6483, 0.6374, 0.9832], ["O", 0.2772, 0.7343, 0.6537], ["O", 0.4696, 0.7858, 0.96], ["O", 0.2051, 0.9595, 0.7897], ["Si", 0.93, 0.5293, 0.5754], ["O", 0.1162, 0.6484, 0.9712], ["Zr", 0.5151, 0.2896, 0.6057], ["Si", 0.1409, 0.1425, 0.9393], ["O", 0.6216, 0.6584, 0.7479], ["Zr", 0.0691, 0.5719, 0.9177], ["Si", 0.1647, 0.7225, 0.6271], ["O", 0.7762, 0.2608, 0.7087], ["O", 0.1238, 0.8427, 0.609], ["O", 0.7735, 0.8057, 0.6251], ["O", 0.2729, 0.3201, 0.497], ["O", 0.9636, 0.1704, 0.6814], ["O", 0.9398, 0.3005, 0.8153], ["Si", 0.9649, 0.9229, 0.5235], ["O", 0.2079, 0.4747, 0.9404], ["O", 0.0422, 0.4486, 0.5767], ["O", 0.3063, 0.4605, 0.5519], ["O", 0.0995, 0.0529, 0.7287], ["O", 0.8617, 0.4042, 0.4628], ["Si", 0.7844, 0.5068, 0.841], ["O", 0.3048, 0.4809, 0.6316], ["O", 0.3281, 0.7537, 0.8281], ["O", 0.7593, 0.4724, 0.9485], ["Si", 0.8145, 0.2661, 0.8314], ["O", 0.847, 0.8673, 0.5404], ["O", 0.3654, 0.2934, 0.6995], ["Zr", 0.1299, 0.3527, 0.5361], ["Si", 0.3831, 0.3813, 0.5175], ["O", 0.6717, 0.7993, 0.9245], ["O", 0.7077, 0.524, 0.8005], ["O", 0.9325, 0.3922, 0.6745], ["Si", 0.5872, 0.5739, 0.7862], ["O", 0.94, 0.6511, 0.7339], ["Si", 0.3807, 0.4182, 0.7787], ["Zr", 0.624, 0.859, 0.7589], ["O", 0.2248, 0.0377, 0.9472], ["O", 0.524, 0.9758, 0.9237], ["O", 0.7623, 0.0258, 0.6106], ["O", 0.9363, 0.0016, 0.4858], ["O", 0.5948, 0.4408, 0.6142], ["Si", 0.6732, 0.6715, 0.701], ["O", 0.8293, 0.2604, 0.9269], ["O", 0.1263, 0.9208, 0.8591], ["O", 0.6974, 0.2578, 0.4968], ["Zr", 0.2441, 0.3969, 0.6785], ["O", 0.4271, 0.6217, 0.5861], ["Si", 0.397, 0.2071, 0.7353], ["Zr", 0.3561, 0.8932, 0.5145], ["Zr", 0.1635, 0.7616, 0.8244], ["Zr", 0.7168, 0.1477, 0.7463], ["O", 0.318, 0.4296, 0.8206], ["Si", 0.8706, 0.2701, 0.6732], ["O", 0.8312, 0.0354, 0.9301], ["O", 0.2648, 0.9041, 0.7135], ["O", 0.824, 0.1506, 0.8587], ["O", 0.3582, 0.2228, 0.6137], ["O", 0.2043, 0.2573, 0.9206], ["O", 0.9063, 0.3614, 0.9897], ["O", 0.4854, 0.7883, 0.8814], ["O", 0.6384, 0.9973, 0.5412], ["Zr", 0.5789, 0.139, 0.5172], ["O", 0.5, 0.4801, 0.7691], ["O", 0.7997, 0.7986, 0.7797], ["Zr", 0.844, 0.326, 0.5168], ["O", 0.1485, 0.0954, 0.4599], ["O", 0.8489, 0.1863, 0.5566], ["O", 0.0061, 0.8188, 0.7899], ["O", 0.1071, 0.6704, 0.8697], ["O", 0.1824, 0.06, 0.6196], ["Zr", 0.1074, 0.6736, 0.5227], ["Si", 0.1398, 0.0291, 0.8273], ["O", 0.6393, 0.1974, 0.5785], ["Si", 0.2897, 0.3622, 0.9364], ["O", 0.6314, 0.6998, 0.5808], ["O", 0.1615, 0.643, 0.7771], ["O", 0.209, 0.1449, 0.8382], ["O", 0.919, 0.6671, 0.9409], ["O", 0.9613, 0.4432, 0.9167], ["Si", 0.9169, 0.7434, 0.766], ["Si", 0.7693, 0.1606, 0.5939], ["O", 0.1711, 0.2719, 0.6517], ["O", 0.3491, 0.3543, 0.98], ["O", 0.6253, 0.6144, 0.4628], ["O", 0.4354, 0.049, 0.5007], ["Si", 0.5457, 0.0955, 0.6802], ["O", 0.0902, 0.1824, 0.9822], ["O", 0.2501, 0.9478, 0.5557], ["Zr", 0.7868, 0.9242, 0.6633], ["Zr", 0.2473, 0.3076, 0.855], ["Zr", 0.7509, 0.6502, 0.9313], ["O", 0.7305, 0.2388, 0.7947], ["O", 0.6461, 0.1479, 0.903], ["O", 0.5018, 0.8435, 0.7191]]}, "definitions": "The barrier for holes is the channel's valence edge less the insulator's, and that for electrons is the insulator's conduction edge less the channel's. By our own rule, the glass's valence edge passes over one filled level for every 20 anions, which in oxides usually puts it 0.2 to 0.7 eV under the highest, and with nitrogen can put it further. Its conduction edge passes over up to as many empty levels that are spread over fewer than ten atoms.", "run_times": ["r²SCAN and HSE06 on the channel's crystal in our DFT code (8 atoms): 322 s on 16 vCPUs (Intel Xeon).", "melt, quench and vibrations of the glass with PET-MAD, 6 runs (105 atoms): 914 to 1,838 s each on 4 vCPUs (AMD EPYC, Intel Xeon).", "r²SCAN relaxation of the glass in our DFT code, 6 runs (105 atoms): 167 to 313 s each on 16 vCPUs (AMD EPYC).", "levels of the glass in our DFT code, once with HSE06 and twice with dielectric-dependent PBE0, 6 runs (105 atoms): 193 to 270 s each on 16 vCPUs (AMD EPYC).", "melt and quench of the insulator on the channel with PET-MAD, 10 runs (250 atoms): 1,016 to 1,370 s each on 16 vCPUs (AMD EPYC).", "r²SCAN relaxation of the stack in our DFT code, 10 runs (250 atoms): 243 to 719 s each on 16 vCPUs (AMD EPYC, Intel Xeon)."]}